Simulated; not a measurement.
{"formula": "Sr2CaPd3As4", "space_group": "P-4m2", "property": "band gap", "method": {"name": "HSE06, without phonons or spin–orbit coupling", "program": "dft", "known_error": "In our tests HSE06 closed several narrow gaps, of up to 0.3 eV, and an optical one of 0.75 eV. A zero can also be false where the real crystal has a lower symmetry."}, "values": {"band_gap_eV": 0.0}, "structure": {"cell": {"a": 4.463, "c": 10.964}, "sites": [["Sr", "2g", 0, 0.5, 0.2705], ["Ca", "1a", 0, 0, 0], ["Pd", "1b", 0.5, 0.5, 0], ["Pd", "2g", 0, 0.5, 0.6083], ["As", "1c", 0.5, 0.5, 0.5], ["As", "1d", 0, 0, 0.5], ["As", "2g", 0, 0.5, 0.8408]], "relaxed_in": "r²SCAN", "starting_structure": "a calculated one from the Alexandria database"}, "ground_state": {"method": "r²SCAN", "program": "dft", "energy_above_hull_meV_per_atom": 100, "band_gap_eV": 0.0, "magnetic_order": "none"}, "run_times": {"this_property": ["HSE06 single point with band energies (10 atoms, 72 k-points, bands at 7 k-points): 29 s on 16 vCPUs (AMD EPYC)."]}}